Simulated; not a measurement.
{"formula": "Sc2SbTe", "space_group": "P6_3/mmc", "property": "phonon spectrum", "method": {"name": "harmonic phonons by finite displacements in r²SCAN+rVV10", "program": "The DFT code for the forces and phonopy 4.13 for the interpolation, with our own scripts for the force constants and sums", "known_error": "In our tests on crystals that r²SCAN makes metals without moments, the entropy at 298 K was typically 2% from the measured one and at worst 13% too low (13 crystals), the highest optical frequency at Γ, without any longitudinal shift, typically 4% and at worst 14% (14), and the zone's boundary wasn't tested."}, "notes": ["The force constants are from frozen waves at 8 distinct wavevectors, on a superlattice that is at least 16 Å across.", "The electrons are smeared by 0.15 eV, which weakens any anomaly that comes from the Fermi surface.", "The sums over the modes are given whether or not the crystal survives to each temperature, and leave out anharmonicity, thermal expansion and the electrons' part.", "The k-points can move a metal's low modes far: in our tests a denser mesh raised one by half in one metal, and made a large imaginary one real in another.", "An instability that the Fermi surface causes between the calculated wavevectors could be missed, as could a weak one to a uniform strain.", "The Debye temperature is that of a Debye spectrum with the same mean frequency, and can lie far from the usual one, which rests on the sound waves.", "The dispersion's lines are in the reciprocal axes of the conventional cell, and run from Γ up to the wave that doubles the primitive cell. A point with * is interpolated, which is least sure for the lowest branches, and can make a real mode imaginary.", "The values leave out spin–orbit coupling."], "caution": "The crystal's structure or ground state is in some doubt; see the notes after the results.", "values": {"has_imaginary_modes": false, "highest_frequency_cm-1": 234, "optical_frequencies_at_gamma_cm-1": [75, 75, 79, 79, 100, 102, 119, 119, 144, 179, 179, 192, 192, 214, 217, 224, 224, 227, 227, 233, 233], "frequencies_at_zone_boundary_cm-1": {"A": [40, 40, 40, 40, 54, 54, 106, 106, 106, 106, 133, 133, 186, 186, 186, 186, 217, 217, 226, 226, 226, 226, 231, 231], "M": [65, 72, 87, 91, 93, 98, 103, 106, 116, 118, 124, 142, 180, 180, 185, 196, 202, 213, 219, 219, 221, 221, 224, 225], "L": [75, 75, 79, 79, 95, 95, 111, 111, 114, 114, 133, 133, 183, 183, 188, 188, 210, 210, 217, 217, 221, 221, 225, 225]}, "dispersion_cm-1": {"(ζ, 0, 0)": {"ζ = 0": [0, 0, 0, 75, 75, 79, 79, 100, 102, 119, 119, 144, 179, 179, 192, 192, 214, 217, 224, 224, 227, 227, 233, 233], "ζ = 1/8*": [26, 37, 46, 63, 68, 78, 81, 114, 115, 118, 119, 132, 177, 181, 190, 191, 209, 216, 219, 222, 223, 226, 231, 233], "ζ = 1/4": [50, 57, 63, 78, 84, 88, 95, 104, 109, 120, 128, 135, 176, 176, 185, 188, 197, 212, 218, 219, 221, 224, 226, 230], "ζ = 3/8*": [66, 73, 76, 82, 90, 95, 96, 107, 119, 124, 131, 132, 176, 178, 184, 191, 199, 216, 218, 219, 221, 222, 223, 226], "ζ = 1/2": [65, 72, 87, 91, 93, 98, 103, 106, 116, 118, 124, 142, 180, 180, 185, 196, 202, 213, 219, 219, 221, 221, 224, 225]}, "(ζ, ζ, 0)": {"ζ = 0": [0, 0, 0, 75, 75, 79, 79, 100, 102, 119, 119, 144, 179, 179, 192, 192, 214, 217, 224, 224, 227, 227, 233, 233], "ζ = 1/6*": [62, 65, 69, 71, 84, 85, 102, 114, 115, 118, 126, 128, 174, 183, 186, 190, 193, 207, 218, 218, 219, 221, 227, 227], "ζ = 1/4": [70, 72, 87, 88, 96, 98, 106, 107, 112, 122, 125, 134, 180, 181, 186, 192, 194, 198, 215, 217, 218, 218, 224, 225], "ζ = 1/3*": [79, 84, 86, 86, 92, 92, 115, 117, 121, 121, 127, 127, 179, 182, 182, 189, 195, 195, 212, 214, 218, 218, 224, 224], "ζ = 1/2": [65, 72, 87, 91, 93, 98, 103, 106, 116, 118, 124, 142, 180, 180, 185, 196, 202, 213, 219, 219, 221, 221, 224, 225]}, "(0, 0, ζ)": {"ζ = 0": [0, 0, 0, 75, 75, 79, 79, 100, 102, 119, 119, 144, 179, 179, 192, 192, 214, 217, 224, 224, 227, 227, 233, 233], "ζ = 1/8*": [10, 10, 14, 68, 68, 85, 85, 91, 111, 118, 118, 143, 179, 179, 192, 192, 215, 217, 225, 225, 227, 227, 233, 233], "ζ = 1/4*": [20, 20, 28, 59, 59, 79, 93, 93, 115, 115, 119, 141, 181, 181, 190, 190, 215, 218, 225, 225, 227, 227, 232, 232], "ζ = 3/8*": [30, 30, 41, 50, 50, 67, 99, 99, 111, 111, 127, 138, 183, 183, 188, 188, 216, 218, 225, 225, 226, 226, 231, 231], "ζ = 1/2": [40, 40, 40, 40, 54, 54, 106, 106, 106, 106, 133, 133, 186, 186, 186, 186, 217, 217, 226, 226, 226, 226, 231, 231]}}, "density_of_states": {"bin_width_cm-1": 20, "percent_of_modes": [0, 1, 2, 11, 12, 14, 10, 0, 3, 17, 17, 13]}, "mean_frequency_cm-1": 151, "mean_frequency_by_element_cm-1": {"Sc": 183, "Sb": 128, "Te": 111}, "debye_temperature_of_the_mean_frequency_K": 290, "widest_gap_cm-1": 29, "branch_groups": [{"branches": 12, "range_cm-1": [0, 144], "kinetic_energy_percent": {"Te": 46, "Sb": 36, "Sc": 18}}, {"branches": 12, "range_cm-1": [173, 234], "kinetic_energy_percent": {"Sc": 82, "Sb": 14}}], "zero_point_energy_meV_per_atom": 28.1, "vibrational_free_energy_meV_per_atom": {"50 K": 28, "100 K": 23, "200 K": 3, "298 K": -29, "600 K": -171, "1000 K": -417}, "vibrational_entropy_J_per_K_mol_atoms": {"50 K": 3.9, "100 K": 12.6, "200 K": 26.5, "298 K": 35.7, "600 K": 52.7, "1000 K": 65.3}, "isochoric_heat_capacity_J_per_K_mol_atoms": {"50 K": 8.1, "100 K": 16.9, "200 K": 22.4, "298 K": 23.7, "600 K": 24.6, "1000 K": 24.8}, "isochoric_specific_heat_at_298_K_J_per_g_K": 0.28, "mean_on_site_force_constant_N_per_m": {"Sc": 95, "Sb": 144, "Te": 102}, "rms_displacement_along_one_axis_at_298_K_Å": {"Sc": 0.095, "Sb": 0.085, "Te": 0.084}, "rms_displacement_along_one_axis_at_0_K_Å": {"Sc": 0.049, "Sb": 0.037, "Te": 0.037}, "rms_displacement_by_axis_at_298_K_Å": {"Sc": {"c": 0.088, "perpendicular to c": 0.098}, "Sb": {"c": 0.088, "perpendicular to c": 0.084}, "Te": {"c": 0.083, "perpendicular to c": 0.084}}}, "structure": {"cell": {"a": 4.134, "c": 13.643}, "sites": [["Sc", "4f", "1/3", "2/3", 0.6175], ["Sb", "2a", 0, 0, 0], ["Te", "2c", "1/3", "2/3", 0.25]], "relaxed_in": "r²SCAN+rVV10", "starting_structure": "a calculated one, made by putting other elements into a structure from the Materials Project or the Crystallography Open Database and relaxing it with the learned potential PET-OMat"}, "ground_state": {"method": "r²SCAN+rVV10", "program": "dft", "energy_above_hull_meV_per_atom": 0, "magnetic_order": "none"}, "notes_on_the_results": {"notes": ["The zone's boundary is listed only where a wave doubles the cell. The softest mode there has 38% of its kinetic energy on Te, 37% on Sb and 26% on Sc, and moves the atoms mostly perpendicular to c.", "The remaining notes are on the crystal's structure and ground state.", "Learned potentials relaxed some other structures of this formula and put them higher, and DFT didn't calculate them, so one may still be lower."]}, "run_times": {"this_property": ["r²SCAN+rVV10 single point, 18 runs: from 21 s (8 atoms, 576 k-points) to 7.0 min (16 atoms, 288 k-points) on 4 vCPUs, summing to 60 min.", "r²SCAN+rVV10 single point, 6 runs (32 atoms, 144 k-points): 8 to 9 s each on one H100 GPU, summing to 53 s.", "r²SCAN+rVV10 single point, 9 runs (32 atoms, 144 k-points): 2.9 to 5.8 min each on 16 vCPUs, summing to 37 min.", "phonopy, phonon spectrum and thermal properties from given force constants (8 atoms): 1 s on 4 vCPUs (Intel Xeon).", "phonopy, phonon density of states from given force constants (8 atoms): 2 s on 4 vCPUs (AMD EPYC).", "phonopy, phonon dispersion from given force constants (8 atoms): 2 s on 4 vCPUs (Intel Xeon).", "Together these used 14 vCPU-hours and 53 s of an H100."]}}